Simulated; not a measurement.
{"formula": "Ba2PdAu3", "space_group": "Pmm2", "property": "Mössbauer parameters", "of": {"nucleus": "197Au"}, "method": {"name": "r²SCAN", "program": "dft", "known_error": "Those of linear gold(I) were 11 to 38% too small, and those of square-planar gold(III) up to 1.9 mm/s off, most of all where the measured one is near zero."}, "notes": ["Spin–orbit coupling is left out, which can move the gradients at and beside Au. In our tests it moved some heavy elements' by next to nothing, and Bi's in Bi₂Se₃ by over half.", "The line was fitted to shifts from −1.47 to +2.45 mm/s, so one outside that range may be further off."], "values": {"sites": {"Au1": {"isomer_shift_mm_per_s": null, "quadrupole_splitting_mm_per_s": 2.9, "Vzz_1e21_V_per_m2": 26.9, "asymmetry": 0.28, "Vzz_axis": "along a"}, "Au2": {"isomer_shift_mm_per_s": null, "quadrupole_splitting_mm_per_s": 3.19, "Vzz_1e21_V_per_m2": 29.7, "asymmetry": 0.28, "Vzz_axis": "along a"}, "Au3": {"isomer_shift_mm_per_s": null, "quadrupole_splitting_mm_per_s": 2.8, "Vzz_1e21_V_per_m2": 26.4, "asymmetry": 0.02, "Vzz_axis": "along a"}}}, "structure": {"cell": {"a": 4.277, "b": 4.748, "c": 8.238}, "sites": [["Ba", "1a", 0, 0, 0], ["Ba", "1b", 0, 0.5, 0.4864], ["Pd", "1c", 0.5, 0, 0.3224], ["Au", "1c", 0.5, 0, 0.6503], ["Au", "1d", 0.5, 0.5, 0.1657], ["Au", "1d", 0.5, 0.5, 0.8271]], "relaxed_in": "r²SCAN", "starting_structure": "a calculated one from the Alexandria database"}, "ground_state": {"method": "r²SCAN", "program": "dft", "energy_above_hull_meV_per_atom": 18, "magnetic_order": "none"}, "notes_on_the_results": {"notes": ["The parameters are for atoms at rest. Velocities are for the γ ray of 77.3 keV. The splitting has the sign of eQVzz, for the ground level's tabulated quadrupole moment Q of +547 mb (Stone, IAEA, INDC(NDS)-0833, 2021). A site's number counts its element's sites in the structure's order.", "At Au1 the isomer shift comes out as +5.50 mm/s.", "At Au2 the isomer shift comes out as +5.81 mm/s.", "At Au3 the isomer shift comes out as +5.52 mm/s.", "By Löwdin's projections in the DFT code, Au1's d orbitals hold 9.75 electrons, and dxy + dx²−y² − (dxz + dyz)/2 − dz² is −0.01, with z along the axis of Vzz; Au2's d orbitals hold 9.73 electrons, and dxy + dx²−y² − (dxz + dyz)/2 − dz² is −0.01, with z along the axis of Vzz; Au3's d orbitals hold 9.75 electrons, and dxy + dx²−y² − (dxz + dyz)/2 − dz² is −0.01, with z along the axis of Vzz. These counts move charge from anions to cations, so they compare only between sites with like neighbours, and to about 0.03 electron. A positive imbalance makes Vzz more positive, but uneven p orbitals, which aren't counted, often outweigh it.", "The isomer shift is against a source in Pt, from the density at the nucleus by a straight line that is fitted to the measured shifts of 12 sites. It misses those by nearly a fifth of their range, so the shift isn't given as a value."]}, "run_times": {"this_property": ["r²SCAN single point with electric field gradients (6 atoms, 2,352 k-points): 2.4 min on 4 vCPUs (Intel Xeon).", "r²SCAN single point with electric field gradients on a coarser k-mesh as a check (6 atoms, 1,100 k-points): 68 s on 4 vCPUs (Intel Xeon).", "r²SCAN single point (6 atoms, 540 k-points): 27 s on 4 vCPUs (AMD EPYC).", "Together these used 16 vCPU-minutes."]}}